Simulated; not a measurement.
{"formula": "BaCaZn", "space_group": "Cmcm", "property": "relaxed structure and formation energy", "method": {"name": "r²SCAN+rVV10", "program": "dft", "known_error": "On compounds with a large volume per atom in our tests, it missed measured formation enthalpies by 0.06 eV per atom and volumes by 1.7% on average. Its competing phases and elements may have used any of our builds. Put on one zero, their energies agreed within 0.13 meV per atom in nine of ten, but about one magnetic run in fifty ended in another state."}, "notes": ["A learned potential took the relaxation's first steps, and DFT finished it. No distortion of lower symmetry was looked for, except any that an order of spins or orbitals brings, so the crystal may be unstable against one.", "The states at the Fermi level are averaged over about 0.1 eV.", "The formation energy is relative to bcc Ba, fcc Ca and hcp Zn."], "caution": "Some of these results are doubtful; see the notes after them.", "structure": {"cell": {"a": 4.42, "b": 23.322, "c": 4.45}, "sites": [["Ba", "4c", 0, 0.1799, 0.25], ["Ca", "4c", 0, 0.4369, 0.25], ["Zn", "4c", 0, 0.03, 0.25]], "relaxed_in": "r²SCAN+rVV10", "before_relaxation": {"source": "a calculated one from the Alexandria database", "space_group": "Cmcm", "cell": {"a": 4.463, "b": 23.413, "c": 4.469}, "sites": [["Ba", "4c", 0, 0.18, 0.25], ["Ca", "4c", 0, 0.4353, 0.25], ["Zn", "4c", 0, 0.0311, 0.25]]}}, "values": {"formation_energy_eV_per_atom": -0.142, "cohesive_energy_eV_per_atom": 2.18, "band_gap_eV": 0.0, "states_at_fermi_level_per_eV_per_atom": 0.7, "unenhanced_sommerfeld_coefficient_mJ_per_K2_per_mol_of_atoms": 1.65, "density_g_per_cm3": 3.52, "volume_Å3_per_atom": 38.22, "magnetic_order": "antiferromagnetic", "kind_of_order_is_decided_in_this_method": true, "net_moment_μB_per_formula_unit": 0.0, "dimensions_of_bonding": 3, "is_polar": false, "nearest_neighbours_Å": {"Zn–Zn": 2.63, "Ca–Zn": 3.1, "Ba–Zn": 3.49}, "neighbours": {"Ba": "1 Zn at 3.49 Å, 4 Ca at 4.15 Å and 8 Ba (2 at 4.42, 2 at 4.45 and 4 at 4.53 Å)", "Ca": "6 Zn (2 at 3.10 and 4 at 3.23 Å), 2 Ca at 3.69 Å and 4 Ba at 4.15 Å", "Zn": "2 Zn at 2.63 Å (116° apart), 6 Ca (2 at 3.10 and 4 at 3.23 Å) and 1 Ba at 3.49 Å"}, "energy_above_hull_meV_per_atom": null}, "notes_on_the_results": {"notes": ["The energy above the hull has no value, since the competing phases weren't searched for spins that no one atom holds, which could lower them too. Nor were the elements, so the formation energy may be too low.", "The spin density's absolute value adds up to 0.93 μB per formula unit, and the moments within atomic spheres, without their signs, to 0.11. Before it's relaxed, this state lies 6.8 meV per atom below the one without spin. DFT often gives a metal weak moments that the real one lacks, so this one's may not be real.", "In its magnetic order, a distortion shifts atoms by up to 0.03 Å, which is averaged out in the structure that is given."]}, "run_times": {"relaxation_and_ground_state": ["The learned potential PET-MAD, first guess at the structure, which DFT may not use (6 atoms): 18 s on 4 vCPUs (AMD EPYC).", "r²SCAN+rVV10 single point, 29 runs: from 11 s (6 atoms, 160 k-points, light settings) to 5.6 min (12 atoms, 240 k-points, spin-polarised) on 4 vCPUs, summing to 29 min.", "r²SCAN+rVV10 single point (12 atoms, 450 k-points, spin-polarised): 84 s on 16 vCPUs (Intel Xeon).", "r²SCAN+rVV10 relaxation, 5 runs: from 18 s (6 atoms, 432 k-points, 6 steps) to 7.1 min (12 atoms, 240 k-points, spin-polarised, 6 steps) on 16 vCPUs, summing to 9.2 min.", "r²SCAN+rVV10 single point with band energies (12 atoms, 240 k-points, bands at 155 k-points, spin-polarised): 2.0 min on 16 vCPUs (Intel Xeon).", "Together these used 5.3 vCPU-hours."]}}